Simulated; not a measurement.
{"formula": "Np2AmO6", "space_group": "P-3m1", "property": "Mössbauer parameters", "of": {"nucleus": "237Np"}, "method": {"name": "r²SCAN", "program": "dft", "known_error": "In our tests its isomer shifts missed 6 measured ones by 6 mm/s on average, of a range of 92."}, "notes": ["The parameters are for atoms at rest. They are calculated with harder PAW data than usual. Velocities are for the γ ray of 59.54 keV. They are calculated without the U, on the structure and in the magnetic order that r²SCAN+U gave. The coupling is eQVzz, for the ground level's tabulated quadrupole moment Q of +3886 mb (Stone, IAEA, INDC(NDS)-0833, 2021).", "The isomer shift is against NpAl₂, from the density at the nucleus by a straight line that is fitted to the measured shifts of 6 sites. So few sites, of which only one is in a metal, make the known error itself unsure. The one of Np(VI) was missed by 16 mm/s when it was left out of the fit. We haven't compared this nucleus's calculated couplings with measured ones.", "Spin–orbit coupling is left out, which can move the gradients at and beside Np and Am. In our tests it moved some heavy elements' by next to nothing, and Bi's in Bi₂Se₃ by over half.", "The gradients are those of the magnetic state, whose order, uneven filling of the orbitals or slight distortion can give a site a gradient or an asymmetry that the structure's symmetry forbids.", "The remaining notes are on the crystal's structure and ground state.", "Nearly all the compounds of Am from which the hull is built are copies of like elements' compounds, so a missing competing phase is likelier than usual.", "A partly filled 5f shell has several states in r²SCAN, and a calculation can end in one that is up to 0.1 eV per atom above the lowest, with another gap and another ranking of the magnetic orders. In our tests against measurement, r²SCAN bound trivalent americium too weakly, by about 0.8 eV for each Am atom, and tetravalent by 0.4. So it can make americium divalent where it really isn't.", "The ground state's moments on neptunium and americium are the spins alone, without the orbital moments that spin–orbit coupling brings. The real moments on neptunium and americium, and their order, may be quite different, or they may vanish.", "r²SCAN+U can choose the wrong magnetic order, or give one to a crystal that really has none."], "caution": "The crystal's structure or ground state is in some doubt; see the notes after the results.", "values": {"sites": {"Np": {"isomer_shift_mm_per_s": -9, "quadrupole_coupling_mm_per_s": null}}}, "structure": {"cell": {"a": 3.8, "c": 9.54}, "sites": [["Np", "2d", "1/3", "2/3", 0.3319], ["Am", "1a", 0, 0, 0], ["O", "2c", 0, 0, 0.2524], ["O", "2d", "1/3", "2/3", 0.0851], ["O", "2d", "1/3", "2/3", 0.5832]], "relaxed_in": "r²SCAN+U (U = 1 eV on Np)", "starting_structure": "a guess, made by putting other elements into another crystal's structure, with its cell estimated from like compounds, by learned potentials and a fit to DFT's volumes"}, "ground_state": {"method": "r²SCAN+U", "program": "dft", "energy_above_hull_meV_per_atom": 6, "magnetic_order": "ferromagnetic", "kind_of_order_is_decided_in_this_method": false}, "notes_on_the_results": {"notes": ["At Np the calculation gives a quadrupole coupling eQVzz of +20.75 mm/s, from Vzz = +10.6 along c (towards a neighbouring O) and η = 0, with Vzz in 10²¹ V/m².", "No quadrupole coupling is given as a value, since the f shell may be partly filled, and this calculation can't be relied on for which of its orbitals are filled.", "No hyperfine field is given, since at Np it usually comes mostly from the 5f electrons' orbital moment, which needs spin–orbit coupling.", "The remaining notes are on the crystal's structure and ground state.", "The magnetic order is undecided, since the lowest states are too close to rank with confidence.", "The electrons with a U may settle in several states, and this is the lowest that a search found in this cell.", "r²SCAN puts the filled 5f levels of americium too high and the empty ones too low, which can close a gap, and then makes its magnetic order unreliable. Such salts are usually insulators, so the real crystal may well have a gap."]}, "run_times": {"this_property": ["r²SCAN single point (9 atoms, 72 k-points, spin-polarised): 32 s on 4 vCPUs (Intel Xeon).", "r²SCAN single point (9 atoms, 882 k-points, spin-polarised): 25 s on 16 vCPUs (AMD EPYC).", "r²SCAN single point with electric field gradients, 2 runs (9 atoms, spin-polarised, 800 eV cutoff): 2.2 min (3,888 k-points) and 2.6 min (2,023 k-points) on 16 vCPUs.", "Together these used 86 vCPU-minutes."]}}